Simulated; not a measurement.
{"material": "amorphous SiO₂/largely crystalline HfO₂ with an oxide layer of 50% Bi and 50% Sc, at 3.6×10¹⁴ cations/cm²", "family": "thinner and thicker dipole layers between amorphous silica and largely crystalline hafnia", "design": {"dopant": "Sc", "codopant": "Bi", "share": 50, "cations": 4}, "added_cations_1e14_per_cm2": {"Bi": 1.81, "Sc": 1.81}, "method": "Learned potentials made this structure. NEP89 quenched the two films, and PET-MAD relaxed them, and then, with every mass set to 25 u, melted the middle of the stack at 5000 K, held it at 3200 K for 4.5 ps, cooled it to 1400 K in 9 ps and then to 100 K, and relaxed it. r²SCAN at 500 eV (PAW, Γ point, dipole correction) then relaxed it for up to 12 steps, towards 0.12 eV/Å. Atoms tagged 0 stayed where the potentials put them, and those tagged 2 moved as one body. The undoped stacks' and crystalline oxides' values were calculated beforehand in the DFT code, with the same PAW files. A threshold shift is the vacuum step of a blank, which is the same stack with a layer of HfO₂, less this stack's. The blank's layer has as many cations as this one. What HSE06 adds to the blank is taken from a blank with eight. No cell was tested for whether bonds still join the silica to the hafnia.", "check_against_measurements": "At this dose the method failed its check. With La, Al and Y, mean shifts from the blank were 0.165 V off, where predicting no shift gives 0.166, though the three came out in the measured order. From the stack with no layer, which wasn't the check's zero, they were 0.05 V off. The measured values were interpolated or scaled from other doses, and the other elements and quantities are unchecked at this one. No measured shift was compared for Bi. Measured with Sc alone, in other stacks: −0.05 V for a whole film of its oxide, with fixed charge taken out (Adachi et al., ECS Transactions 11(4), 157, 2007).", "limits": "There is no silicon channel, gate metal or fixed charge, and the layer was put at the interface by hand. The potentials have no explicit long-range electrostatics. PET-MAD's energies favour large dipoles more than r²SCAN's do, so it probably exaggerates differences between layers. The slab's free faces can set its gap. The melt's height is fixed by an assumed volume for each oxide, which the added thickness mostly repeats.", "note": "This is one small glass. Its step scatters from glass to glass by 0.6 to 1.2 V, depending on the layer, so only the mean of many is a prediction. A state's shares are as the DFT code divides it among the atoms, and another division would give other shares.", "zero_of_the_shifts": "The blank only adds HfO₂ to HfO₂, which should shift nothing, yet its vacuum step lies 0.21 ± 0.05 V from that of the stack with no layer, for an unknown cause. So the zero of these shifts is unsure by about that much, and those from the blank were mostly more negative than the measured ones.", "threshold_shift_of_all_cells_V": {"mean": -0.332, "standard_error": 0.062, "cells": 126, "mean_from_the_stack_with_no_layer": -0.119}, "r2SCAN": {"vacuum_step_hafnia_less_silica_eV": -0.522, "slab_gap_eV": 4.001, "highest_filled_state_shares": {"O": 0.95, "Si": 0.0, "Hf": 0.05, "Bi": 0.0, "Sc": 0.0}, "lowest_empty_state_shares": {"O": 0.43, "Si": 0.01, "Hf": 0.08, "Bi": 0.45, "Sc": 0.04}, "threshold_shift_V": -0.94, "largest_force_left_eV_per_angstrom": 0.067, "dopants": {"Bi": {"effective_coordination_number": 3.38, "oxygen_bond_angstrom": 2.166, "share_of_its_oxygens_on_Si": 0.0, "share_of_its_oxygens_on_Hf": 1.0}, "Sc": {"effective_coordination_number": 5.36, "oxygen_bond_angstrom": 2.101, "share_of_its_oxygens_on_Si": 0.18, "share_of_its_oxygens_on_Hf": 0.91}}, "Si_O_Si_bridges": 45, "oxygens_on_one_Si": 6, "O_O_bonds": 0}, "structure_from_the_learned_potentials": {"cell_angstrom": [10.5, 10.5, 28.0], "elements": "O Si O Si O O Si Si O Si O Si O O O O Si O O O O Si Si O O O Si O O O O O Si O O O O Si O O O O Si O O Si Si Si O O O Si O O Si O O O O O O Si Si O O O O O Si Si Si Si O O O O O Hf O Hf O Hf O O O O Hf O O O Hf O O O Hf Hf O O O O O Hf O O O Hf O O O O O Hf Hf Hf Hf Hf Hf O O Hf O O O O Hf Hf O Hf O O Hf O Hf O O O O Hf Hf Hf O O O O O O O Bi O O Bi O Sc Sc", "tags": "1100011110000011101010000110011010101000100101000000110010011111111111001212111211112212122112111112212212221221121221222122121222221111221212111111111111", "positions_angstrom": [[2.288, 10.407, 12.915], [6.849, 2.456, 11.29], [5.775, 4.204, 5.618], [0.482, 7.724, 6.261], [7.397, 4.171, 7.628], [2.971, 3.954, 10.082], [5.491, 0.104, 10.676], [4.355, 8.249, 11.985], [6.901, 3.671, 12.342], [7.151, 4.893, 6.181], [1.87, 5.605, 8.496], [2.647, 4.184, 8.507], [4.549, 8.046, 6.519], [10.038, 4.964, 7.493], [7.062, 2.748, 9.722], [6.973, 5.422, 10.6], [6.224, 6.696, 9.978], [0.224, 9.252, 5.717], [7.471, 7.763, 9.894], [6.677, 8.81, 7.632], [5.514, 1.57, 11.375], [1.114, 0.074, 6.169], [10.056, 5.0, 5.861], [2.691, 8.866, 8.422], [0.391, 0.531, 7.538], [1.214, 4.772, 11.941], [2.523, 3.791, 11.634], [0.072, 7.45, 7.837], [1.223, 1.496, 5.388], [10.207, 5.805, 9.999], [2.247, 10.34, 15.647], [8.544, 4.627, 5.357], [2.88, 9.563, 9.849], [0.797, 4.043, 5.381], [2.138, 2.246, 11.694], [3.434, 2.932, 5.672], [6.83, 10.291, 9.82], [5.918, 7.465, 7.15], [4.088, 4.281, 7.771], [10.306, 6.548, 5.379], [5.089, 3.988, 15.112], [8.363, 1.619, 7.723], [0.286, 5.98, 8.517], [9.815, 3.311, 10.968], [2.669, 10.062, 6.223], [7.406, 5.216, 12.161], [9.507, 0.617, 8.345], [7.537, 9.067, 8.978], [5.611, 6.534, 8.442], [2.092, 7.518, 6.209], [8.942, 9.605, 8.45], [4.738, 3.371, 6.575], [8.072, 1.513, 11.849], [9.784, 1.091, 9.831], [7.131, 2.637, 8.112], [1.788, 3.089, 7.635], [9.064, 5.38, 12.28], [5.706, 2.26, 7.345], [6.842, 6.506, 6.213], [6.805, 6.16, 13.286], [4.218, 10.484, 9.702], [9.551, 1.746, 11.247], [3.79, 3.392, 14.305], [5.156, 7.108, 11.123], [3.616, 4.076, 12.789], [3.07, 8.45, 10.997], [5.324, 9.597, 11.925], [1.673, 0.024, 10.337], [1.587, 0.749, 11.795], [10.22, 4.832, 11.288], [1.808, 2.898, 5.997], [3.081, 8.616, 6.857], [9.096, 7.767, 18.267], [2.045, 8.888, 22.639], [9.189, 2.583, 18.497], [5.545, 8.886, 22.635], [5.698, 7.834, 18.693], [0.319, 6.511, 18.466], [9.349, 10.317, 14.827], [3.796, 2.489, 22.201], [1.072, 2.285, 17.116], [3.729, 10.275, 14.308], [7.649, 0.047, 16.853], [3.747, 5.58, 17.023], [3.798, 3.958, 20.81], [7.297, 3.957, 20.819], [5.332, 4.146, 17.11], [2.054, 6.445, 22.584], [3.842, 8.581, 17.184], [0.295, 3.961, 20.822], [7.294, 2.484, 22.206], [3.972, 8.282, 13.533], [5.806, 0.128, 18.78], [9.044, 6.444, 22.59], [3.894, 6.847, 18.542], [0.207, 1.198, 18.588], [0.576, 7.791, 16.636], [9.271, 2.344, 15.697], [1.908, 5.102, 18.941], [2.049, 3.637, 22.631], [7.299, 1.232, 20.62], [5.745, 9.369, 17.203], [3.803, 6.486, 20.625], [0.287, 1.235, 20.624], [0.304, 5.102, 16.883], [5.548, 5.075, 21.107], [0.293, 9.207, 20.825], [7.298, 6.485, 20.628], [7.195, 5.369, 16.88], [3.794, 9.206, 20.818], [9.043, 3.636, 22.639], [8.82, 3.956, 17.004], [2.255, 3.949, 17.181], [3.796, 7.737, 22.212], [1.941, 9.234, 17.378], [0.295, 7.74, 22.219], [9.045, 5.076, 21.115], [1.876, 10.495, 18.929], [5.546, 1.192, 22.571], [7.295, 7.737, 22.215], [3.794, 1.231, 20.619], [9.028, 0.072, 19.057], [7.297, 9.204, 20.821], [5.546, 6.442, 22.585], [9.134, 8.888, 16.451], [0.294, 2.488, 22.209], [3.93, 1.783, 14.174], [5.546, 10.32, 21.102], [0.297, 6.487, 20.633], [9.043, 8.888, 22.643], [2.043, 10.324, 21.108], [5.542, 3.634, 22.632], [7.344, 6.666, 18.492], [5.423, 10.183, 15.42], [8.947, 4.967, 15.121], [9.009, 5.271, 18.866], [2.043, 1.196, 22.576], [9.043, 10.324, 21.109], [7.474, 1.291, 18.543], [2.048, 5.077, 21.109], [6.959, 2.826, 17.256], [9.041, 1.193, 22.582], [9.15, 7.566, 14.918], [5.572, 5.289, 18.934], [0.078, 10.33, 17.038], [2.004, 7.681, 18.756], [0.04, 1.018, 12.294], [7.673, 1.114, 14.937], [2.422, 3.815, 15.143], [3.886, 2.967, 17.627], [0.22, 6.095, 14.895], [7.161, 7.972, 16.555], [0.437, 1.041, 15.437], [7.494, 6.413, 15.07]]}, "structure_after_r2SCAN": {"cell_angstrom": [10.5, 10.5, 28.0], "elements": "O Si O Si O O Si Si O Si O Si O O O O Si O O O O Si Si O O O Si O O O O O Si O O O O Si O O O O Si O O Si Si Si O O O Si O O Si O O O O O O Si Si O O O O O Si Si Si Si O O O O O Hf O Hf O Hf O O O O Hf O O O Hf O O O Hf Hf O O O O O Hf O O O Hf O O O O O Hf Hf Hf Hf Hf Hf O O Hf O O O O Hf Hf O Hf O O Hf O Hf O O O O Hf Hf Hf O O O O O O O Bi O O Bi O Sc Sc", "tags": "1100011110000011101010000110011010101000100101000000110010011111111111001212111211112212122112111112212212221221121221222122121222221111221212111111111111", "positions_angstrom": [[2.03, 10.394, 13.363], [6.847, 2.366, 11.262], [5.775, 4.204, 5.618], [0.482, 7.724, 6.261], [7.397, 4.171, 7.628], [2.947, 3.82, 10.058], [5.411, 0.032, 10.733], [4.387, 8.03, 11.922], [6.933, 3.594, 12.271], [7.151, 4.893, 6.181], [1.87, 5.605, 8.496], [2.647, 4.184, 8.507], [4.549, 8.046, 6.519], [10.038, 4.964, 7.493], [7.024, 2.701, 9.703], [7.115, 5.355, 10.523], [6.352, 6.627, 9.921], [0.224, 9.252, 5.717], [7.578, 7.702, 9.807], [6.677, 8.81, 7.632], [5.503, 1.504, 11.369], [1.114, 0.074, 6.169], [10.056, 5.0, 5.861], [2.691, 8.866, 8.422], [0.391, 0.531, 7.538], [1.274, 4.534, 11.95], [2.585, 3.542, 11.617], [0.072, 7.45, 7.837], [1.223, 1.496, 5.388], [10.285, 5.75, 10.023], [2.723, 9.661, 15.699], [8.544, 4.627, 5.357], [2.836, 9.416, 9.915], [0.797, 4.043, 5.381], [2.187, 1.993, 11.667], [3.434, 2.932, 5.672], [6.744, 10.176, 9.882], [5.918, 7.465, 7.15], [4.088, 4.281, 7.771], [10.306, 6.548, 5.379], [5.407, 3.479, 14.936], [8.363, 1.619, 7.723], [0.286, 5.98, 8.517], [9.832, 3.226, 10.866], [2.669, 10.062, 6.223], [7.49, 5.114, 12.097], [9.507, 0.617, 8.345], [7.537, 9.067, 8.978], [5.611, 6.534, 8.442], [2.092, 7.518, 6.209], [8.942, 9.605, 8.45], [4.738, 3.371, 6.575], [8.07, 1.406, 11.748], [9.876, 1.0, 9.83], [7.131, 2.637, 8.112], [1.788, 3.089, 7.635], [9.144, 5.232, 12.263], [5.706, 2.26, 7.345], [6.842, 6.506, 6.213], [6.927, 5.991, 13.285], [4.11, 10.426, 9.805], [9.564, 1.679, 11.219], [4.079, 2.932, 14.156], [5.333, 7.02, 11.104], [3.757, 3.742, 12.711], [3.135, 8.182, 10.904], [5.18, 9.517, 11.992], [1.619, -0.307, 10.641], [1.52, 0.575, 12.013], [10.294, 4.71, 11.263], [1.808, 2.898, 5.997], [3.081, 8.616, 6.857], [9.466, 6.905, 18.147], [2.407, 7.981, 22.498], [9.548, 1.712, 18.336], [5.907, 7.979, 22.494], [6.076, 7.008, 18.589], [0.689, 5.655, 18.352], [9.752, 9.485, 14.684], [4.158, 1.581, 22.06], [1.476, 1.444, 17.01], [4.044, 9.869, 14.265], [8.009, -0.76, 16.688], [4.094, 4.758, 16.948], [4.16, 3.051, 20.669], [7.659, 3.05, 20.678], [5.705, 3.364, 16.946], [2.416, 5.538, 22.442], [4.215, 7.703, 17.072], [0.657, 3.054, 20.682], [7.656, 1.577, 22.065], [3.95, 7.939, 13.438], [6.183, -0.735, 18.647], [9.406, 5.537, 22.45], [4.277, 6.024, 18.44], [0.575, 0.328, 18.437], [0.954, 6.94, 16.531], [9.711, 1.536, 15.569], [2.236, 4.199, 18.818], [2.411, 2.73, 22.49], [7.661, 0.325, 20.478], [6.071, 8.553, 17.067], [4.165, 5.579, 20.484], [0.649, 0.328, 20.484], [0.638, 4.259, 16.772], [5.91, 4.168, 20.966], [0.655, 8.299, 20.684], [7.66, 5.577, 20.487], [7.567, 4.564, 16.767], [4.156, 8.299, 20.677], [9.405, 2.728, 22.498], [9.184, 3.138, 16.879], [2.622, 3.106, 17.083], [4.158, 6.83, 22.071], [2.32, 8.374, 17.26], [0.657, 6.833, 22.078], [9.407, 4.169, 20.974], [2.228, 9.61, 18.81], [5.908, 0.285, 22.43], [7.657, 6.829, 22.074], [4.156, 0.324, 20.478], [9.382, -0.803, 18.893], [7.659, 8.297, 20.68], [5.908, 5.535, 22.444], [9.504, 8.084, 16.366], [0.656, 1.581, 22.068], [4.287, 1.336, 13.944], [5.908, 9.413, 20.961], [0.659, 5.58, 20.492], [9.405, 7.98, 22.502], [2.406, 9.416, 20.967], [5.904, 2.727, 22.491], [7.708, 5.832, 18.387], [5.636, 9.543, 15.373], [9.276, 4.156, 14.974], [9.366, 4.4, 18.74], [2.405, 0.289, 22.435], [9.405, 9.417, 20.968], [7.844, 0.45, 18.403], [2.41, 4.17, 20.968], [7.323, 1.996, 17.082], [9.403, 0.286, 22.441], [9.513, 6.76, 14.862], [5.945, 4.428, 18.794], [0.473, 9.477, 16.89], [2.372, 6.814, 18.655], [-0.032, 0.974, 12.345], [8.147, 0.339, 14.81], [2.713, 3.206, 15.039], [4.288, 2.129, 17.395], [0.591, 5.283, 14.821], [7.508, 7.184, 16.446], [0.891, 0.197, 15.246], [7.842, 5.658, 14.991]]}, "run_times": ["melt and quench of 2 cells with the learned potential PET-MAD, 64 runs (154 atoms): 2,175 to 4,203 s each on 4 vCPUs (AMD EPYC, Intel Xeon).", "r²SCAN relaxation, 128 runs (154 atoms): 75 to 1,168 s each on 16 vCPUs (AMD EPYC, Intel Xeon).", "HSE06 single point, 4 runs (154 atoms): 345 to 671 s each on 16 vCPUs (AMD EPYC, Intel Xeon)."]}